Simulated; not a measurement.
{"material": "amorphous Ga₀.₉Sn₀.₁O₁.₅₅ on GaN", "family": "amorphous insulators on GaN and silicon carbide", "design": {"channel": "GaN", "host": "Ga", "guest": "Sn", "share": 0.1, "nitrogen": 0}, "what": "band alignment of amorphous Ga₀.₉Sn₀.₁O₁.₅₅ on GaN(0001)", "method": "The line-up is the mean of 10 stacks in r²SCAN, and the insulator's edges are the median of 6 vibrating cells in dielectric-dependent PBE0. All were quenched with the learned potential PET-MAD. The channel's edges are HSE06's, with spin–orbit coupling. The code is our DFT code, but for the channel's lattice and spin–orbit shift and the permittivity, which are VASP's. The interfaces are abrupt, with no interlayer. A stack has a gap if r²SCAN gives it over 0.3 eV at its one k-point. The others are averaged in, and the barriers are unsound if they are the majority. The optical permittivity is from r²SCAN in VASP.", "check_against_measurements": {"summary": "Barriers for holes were compared with 18 photoemission values from three groups, mostly of simple oxides on GaN. A change of insulator within one group's values was 0.63 eV off, against 1.03 eV for predicting no change, but among the metal oxides alone it was hardly better than predicting no change. Barriers for electrons failed the same check (1.6 eV off, no better than no change), and oxynitrides, the interface's own dipole and the other properties are unchecked.", "properties": {"barrier for holes": {"bar": "missed, with an error in a change of 0.63 eV, where 0.5 was allowed and predicting no change gives 1.03", "least_change_taken_as_resolved": "0.65 eV"}}, "failed": {"barrier for electrons": "an error in a change of 1.63 eV, against a bar of 0.50 and 1.60 for predicting no change"}}, "known_limit": "Against 12 measured cases on GaN and SiC, ten of this method's conduction edges were within about 0.8 eV, as often high as low. MgO's was about 3 eV too low, and that of an oxide of Al and Ti 1.5 eV too high. So a change in the barrier for electrons between insulators was no better than predicting none.", "caveats": ["By our own rule, a cell is partly crystallised if its cations' strongest Bragg peak is over half a perfect crystal's. Glassy ones have 0.15 to 0.4 of it, and some lie between.", "The hybrid's gaps of these glasses can miss those of real films by about 2 eV either way. Silica's is 9.9 eV against a measured 8.9 (Afanas'ev and Stesmans, 2000), and MgO's barriers on GaN are 2.3 eV for holes and 0.1 for electrons, against a measured 1.2 and 2.8 (Supardan and colleagues, 2019)."], "against_photoemission": "This very pair wasn't compared. In the check's Ga₂O₃ on GaN, the insulator's conduction edge over the channel's valence edge is 0.38 eV below one group's measured value, and the barrier for holes is within 0.1 eV of one group's measured value. This design may miss by another amount.", "percent_of_stacks_with_a_gap": 100.0, "channel_gap_ev": 3.154, "values": {"electron_barrier_ev": 0.103, "hole_barrier_ev": 1.081, "insulator_gap_ev": 4.338, "density_g_cm3": 5.217, "optical_permittivity": 3.542}, "standard_errors_of_sampling": {"electron_barrier_ev": 0.094, "hole_barrier_ev": 0.095, "insulator_gap_ev": 0.054, "density_g_cm3": 0.077, "optical_permittivity": 0.039}, "partly_crystallised_but_counted_with_the_rest": {"stacks": "0 of 10", "cells_of_the_glass": "0 of 6"}, "definitions": "The barrier for holes is the channel's valence edge less the insulator's, and that for electrons is the insulator's conduction edge less the channel's. By our own rule, the glass's valence edge passes over one filled level for every 20 anions, which in oxides usually puts it 0.2 to 0.7 eV under the highest, and with nitrogen can put it further. Its conduction edge passes over up to as many empty levels that are spread over fewer than ten atoms.", "run_times": ["r²SCAN and HSE06 on the channel's crystal in our DFT code (4 atoms): 11 s on 16 vCPUs (Intel Xeon).", "melt, quench and vibrations of the glass with PET-MAD, 6 runs (125 atoms): 1,411 to 2,891 s each on 4 vCPUs (AMD EPYC, Intel Xeon).", "r²SCAN relaxation of the glass in our DFT code, 6 runs (125 atoms): 175 to 700 s each on 16 vCPUs (Intel Xeon).", "levels of the glass in our DFT code, once with HSE06 and twice with dielectric-dependent PBE0, 6 runs (125 atoms): 685 to 1,066 s each on 16 vCPUs (Intel Xeon).", "melt and quench of the insulator on the channel with PET-MAD, 10 runs (307 atoms): 1,466 to 2,590 s each on 16 vCPUs (AMD EPYC).", "r²SCAN relaxation of the stack in our DFT code, 10 runs (397 atoms): 302 to 937 s each on 16 vCPUs (AMD EPYC, Intel Xeon)."]}